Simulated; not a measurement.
{"formula": "V3CrRu4", "space_group": "Pmmm", "property": "plasma frequency and Fermi velocity", "method": {"name": "r²SCAN", "program": "The DFT code and BoltzTraP2 26.3.1", "known_error": "In our tests on 28 metals, its plasma frequencies missed the measured ones by 13% in the median and were mostly too high, most of all in the magnets Fe and FeSn, at 1.7 and 2.6 times the measured."}, "notes": ["BoltzTraP2 interpolated the bands from 815 irreducible k-points. The sums over the Fermi surface are at 300 K, without spin–orbit coupling. The plasma frequency is Drude's, unscreened. All electrons are taken to have one mean free path λ, which isn't calculated. Correlations that make electrons heavier are left out.", "These are the figures of the magnetic order that is given, and can change much with that order.", "The remaining notes are on the crystal's structure and ground state.", "r²SCAN puts the magnetic metals Cr, Fe and Co too low in energy beside many of their compounds, so one that has been made can seem unstable, most of all where that element is among its competing phases.", "r²SCAN can give a metal moments that are too large, or that the real one lacks, and can choose the wrong order."], "structure": {"cell": {"a": 3.01, "b": 4.243, "c": 8.417}, "sites": [["V", "1a", 0, 0, 0], ["V", "2r", 0, 0.5, 0.2573], ["Cr", "1c", 0, 0, 0.5], ["Ru", "1f", 0.5, 0.5, 0], ["Ru", "1h", 0.5, 0.5, 0.5], ["Ru", "2s", 0.5, 0, 0.2421]], "relaxed_in": "r²SCAN", "starting_structure": "a calculated one from the Alexandria database"}, "values": {"plasma_frequency_eV": 4.44, "rms_fermi_velocity_1e5_m_per_s": 3.45, "resistivity_times_mean_free_path_1e-16_ohm_m2": 9.74, "lowest_plasma_frequency_eV": 4.16, "highest_plasma_frequency_eV": 4.69, "resistivity_times_mean_free_path_along_best_axis_1e-16_ohm_m2": 8.62, "resistivity_times_mean_free_path_along_worst_axis_1e-16_ohm_m2": 11.0, "spin_polarisation_of_current_percent": 9}, "ground_state": {"method": "r²SCAN", "program": "dft", "energy_above_hull_meV_per_atom": 43, "magnetic_order": "ferromagnetic"}, "notes_on_the_results": {"notes": ["The plasma frequency is 4.69 eV along a, 4.47 along b and 4.16 along c, with a root mean square of 4.44.", "The resistivity times λ is 8.62 × 10⁻¹⁶ Ω m² along a, 9.91 along b and 11.0 along c, with a harmonic mean of 9.74.", "The mean plasma frequency is 3.28 eV for the majority spin and 3.00 eV for the minority spin, which add in squares. In these sums the two spins have 0.71 and 0.15 states per eV and atom, with root-mean-square velocities of 2.80 and 5.59 × 10⁵ m/s. With one relaxation time, the current's spin polarisation is 9%, in favour of the majority spin."]}, "run_times": {"this_property": ["r²SCAN single point with band energies, 6 runs (8 atoms, 768 k-points, spin-polarised): from 18 s (bands at 130 k-points) to 29 s (bands at 320 k-points) on 16 vCPUs (AMD EPYC), summing to 2.5 min.", "BoltzTraP2, band interpolation and Boltzmann transport, 3 runs (8 atoms, 29 bands): from 13 s (130 irreducible k-points) to 16 s (815 irreducible k-points) on 4 vCPUs (AMD EPYC), summing to 42 s.", "Together these used 42 vCPU-minutes."]}}